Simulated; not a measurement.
{"property": "core-level binding energies and their shifts (XPS)", "surface": "bare Co(0001)", "species": "OH (hydroxyl radical), adsorbed whole. Its O is bonded to 3 Co of the surface, in a hollow with an atom of the next layer beneath it.", "structure_from": "r²SCAN+rVV10 in our DFT code relaxed it, after a search with a learned potential. It's the lowest structure found in which the adsorbate stays whole, and its reactions, which may lead lower, weren't searched for. In that functional it lies at -3.78 eV from the clean slab and the free adsorbate.", "series": ["Core levels after adsorption of OHx on bare Co(0001), changing the number of H", "Core levels after adsorption of OH on the close-packed faces of bare metals, changing the metal", "Core levels after adsorption of OH on the metals, nitrides and oxides that meet in selective deposition, changing the surface"], "slab": "The slab was cut from the bulk crystal, with 4 atomic layers. The lowest 2 are held at the bulk's places. Here its cell has 64 Co, O and H in all, on 0.84 nm², which makes 1.19 of the added species per nm².", "definition": "A binding energy is the energy that takes one electron out of that atom's core shell, with the other electrons relaxed and the nuclei held, as in the main line of an X-ray photoelectron spectrum (XPS). It counts from the Fermi level. For a shift from a gas, the clean face's work function is added. A shift is this line less the other, so that a positive one is a higher binding energy. Its initial-state part is the change in the depth of the shell's Kohn–Sham level without a hole, and its final-state part is the rest, which is negative where the hole is better screened. Satellites, multiplets and vibrations are left out.", "method": "Plane-wave PAW DFT in VASP 6.6.1, in r²SCAN, RPBE and PBEsol, all on that one structure, with a cutoff of 450 eV, real-space projectors, Gaussian smearing of 0.15 eV, a shifted 3×3 mesh, and the Coulomb kernel cut off across the vacuum. The PAW files are Co, O and H. Each energy is the difference of two self-consistent total energies, with and without the hole (ΔSCF). The hole is spherical and has no spin, and the rest of the core is frozen. The runs are spin-polarised, with a free moment. The electron goes to the Fermi level. Our own classical correction, for a charge and its mirror image with the calculated dipole, takes out the repulsion of the hole's periodic images. Charges are Bader's, from critic2, and count the hole's own. They're only a rough guide to a shift, since a hole makes its atom's basin swell, and the border between two atoms of one element moves easily. So a species' gain of Bader electrons overstates what the hole draws from the slab, most of all where its atom is bonded to the surface. A bond here is a distance within about 0.4 Å of the sum of two covalent radii.", "scale": "The calculation gives only differences, so each functional is made to match one measured line of each element, which no shift depends on: O 1s at 539.9 eV in H2O gas (as given by Ozaki et al., 2016); Co 2p3/2 at 778.06 eV from the Fermi level in CoTe₂ (as given by Shelke et al., 2025).", "known_errors": "Our lab check was on faces of metals, clean and with atoms or small molecules. r²SCAN missed 19 measured shifts of the substrate's own top atoms by 0.07 eV on average, or 20% of their mean size (RPBE by 0.06 eV and PBEsol by 0.06 eV), and by 0.1 at most, and had the right sign in 15 of the 15 of 0.2 eV or more. It missed 34 binding energies by 0.20 eV on average, or 0.05% (RPBE by 0.26 eV and PBEsol by 0.27 eV), and by 0.7 at most. In a change of those from one species or surface to another it missed by 0.29 eV, or 23% of the changes' mean size. That met our own marks. The scale of Co is set in a metallic crystal, and carries over to other materials less well. On such scales r²SCAN's binding energies of gases were off from measurements by -0.1 to +0.1 eV for Sn, -1.2 to -0.3 eV for Ti, -1.1 to -0.3 eV for Cr, +0.3 to +0.4 eV for Fe and +0.2 to +0.9 eV for Co (at most 0.3%), and no other element was tested. A distance between such a line and another element's has that error too, and shifts between like compounds should be surer. On the molecules by which we chose the PAW files, r²SCAN's shifts differed on average from those of all-electron PySCF, whose whole core relaxes, by 0.03 eV for O (2%; 8 molecules; 0.05 eV in the final-state part alone) and 0.04 eV for Co (5%; 2 molecules; 0.17 eV in the final-state part alone). In tests on Al, Cu or Ru, a line moved by 0.02 eV on average and 0.07 at most with the holes twice as far apart, at the same coverage (6 holes, in PBEsol); by 0.01 eV on average and 0.02 at most with a finer k-mesh (6 holes, in PBEsol); by 0.04 eV on average and 0.14 at most with a cutoff of 600 eV and exact projectors (6 holes, in r²SCAN). At the top of a tall species the holes' distance moved one by 0.11 eV. No thicker slab of a metal was tested. No shift of a surface species from a free molecule was checked against measurements, and such a one also has the error of the face's vacuum level. The lines are for this coverage, and include the field of the species in the other cells. In three PBEsol tests outside metals, a quarter of the coverage moved a line by 0.14 to 0.37 eV, or 14 to 27% of the species' change to the vacuum level. A line also depends on its structure: bonds 0.02 Å shorter moved one molecule's Hf 4f by 0.22 eV.", "substrate": {"about": "Its own lines are of a hole in a supercell of 36 atoms of the bulk crystal, at the slab's calculated lattice. The scales' crystals have lattices of their own, so even a pure metal's line can differ a little from the one that sets its scale.", "binding_energy_eV": {"Co 2p3/2": {"r²SCAN": 778.42, "RPBE": 778.29, "PBEsol": 778.35}}, "clean_face's_work_function_eV": {"r²SCAN": 5.01, "RPBE": 4.78, "PBEsol": 5.1}, "work_function_with_the_species_in_r²SCAN_eV": 4.46}, "lines": [{"line": "O 1s", "atom": "O1", "which_is": "O in OH, bonded to H, and to 3 Co of the surface", "atoms_like_it_with_itself": 1, "bond_lengths_ang": {"H": [0.96], "surface Co": [1.98, 1.98, 1.98]}, "height_over_the_clean_face's_outermost_heavy_atom_ang": 1.4, "binding_energy_eV": {"r²SCAN": 531.6, "RPBE": 531.67, "PBEsol": 531.81}, "shifts": [{"from": "free H2O's O bonded to 2 H", "eV": {"r²SCAN": -3.28, "RPBE": -3.45, "PBEsol": -2.98}, "initial-state_part_in_r²SCAN_eV": 1.67, "final-state_part_in_r²SCAN_eV": -4.95}], "in_r²SCAN": {"bader_charge_without_and_with_the_hole_e": [-1.27, -0.87], "species'_gain_of_bader_electrons_with_the_hole": 0.45, "correction_for_the_hole's_images_already_included_eV": -0.01}}, {"line": "Co 2p3/2", "atom": "Co2", "which_is": "surface Co bonded to 9 Co, and to O of the species", "atoms_like_it_with_itself": 3, "bond_lengths_ang": {"Co": "2.41 to 2.58", "species O": [1.98]}, "height_over_the_clean_face's_outermost_heavy_atom_ang": 0.1, "doubt": "The atom has a moment, so its measured line is split by the hole's spin, and this is only about the mean of those parts.", "binding_energy_eV": {"r²SCAN": 778.32, "RPBE": 778.14, "PBEsol": 778.19}, "shifts": [{"from": "the substrate's own line", "eV": {"r²SCAN": -0.09, "RPBE": -0.15, "PBEsol": -0.16}, "initial-state_part_in_r²SCAN_eV": -0.14, "final-state_part_in_r²SCAN_eV": 0.05}], "in_r²SCAN": {"bader_charge_without_and_with_the_hole_e": [0.19, 0.06], "moment_without_and_with_the_hole_muB": [1.91, 0.59], "correction_for_the_hole's_images_already_included_eV": 0.0}}], "agreement_of_the_functionals": {"shifts_whose_sign_they_agree_on": 1, "shifts_whose_sign_they_disagree_on": 0, "other_shifts_within_0.1_eV_of_zero_in_one_or_more": 1, "their_mean_span": "0.26 eV, or 16% of the shifts' mean size"}, "clean_face's_top_atoms'_binding_energies_in_r²SCAN_eV": ["Co bonded to 9 Co, 0.0 Å deep: 778.28", "Co bonded to 12 Co, 1.9 Å deep: 778.47"], "structure": {"about": "In Å, with z along the outward normal. The atoms with lines are numbered, and the rest of the species and the slab's nearest atoms follow.", "cell_ang": [[9.853, 0.0, 0.0], [-4.927, 8.533, 0.0], [0.0, 0.0, 19.0]], "atoms": ["O1 0.00 0.00 0.00", "Co2 0.00 1.49 -1.31", "H 0.01 0.00 0.96", "Co 1.29 -0.74 -1.31", "Co -1.29 -0.74 -1.31", "Co -1.24 3.56 -1.40", "Co 1.23 3.56 -1.40", "Co -1.23 2.13 -3.31", "Co 1.22 2.13 -3.31", "Co -0.01 0.00 -3.27", "Co 2.49 1.44 -1.40", "Co -2.50 1.44 -1.40", "Co 0.00 -2.88 -1.40", "Co -0.01 4.27 -3.32", "Co 2.45 0.00 -3.31", "Co -2.46 0.00 -3.31"]}, "run_times": ["the ground state of a slab in VASP, in PBEsol and then RPBE and then r²SCAN (66 atoms): 4,508 s on 16 vCPUs (Intel Xeon).", "a core hole of a slab in VASP, in PBEsol and then RPBE and then r²SCAN, 2 runs (66 atoms): 5,625 to 7,239 s each on 16 vCPUs (AMD EPYC)."]}